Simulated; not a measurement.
{"property": "adsorption energy", "adsorbate": "RuO4", "adsorbate_name": "ruthenium tetroxide", "adsorbate_formula": "O4Ru", "surface": "bare CoSi₂(111), ending in a Si–Co–Si trilayer", "series": ["Adsorption of RuO4 on bare silicides and aluminides, changing the compound"], "definition": "The energy of the slab with one adsorbate, less those of the relaxed clean slab and the free adsorbate, so that a negative one means binding. It has no zero-point, thermal or spin–orbit term.", "method": "Plane-wave PAW DFT, with a dipole correction and Gaussian smearing of 0.2 eV, extrapolated to none. r²SCAN+rVV10 relaxed the slabs at a cutoff of 570 eV with a shifted 3×3 mesh. rev-vdW-DF2 and vdW-DF2 each relaxed the lowest structure and its references again, with no search of its own (so a looser form may be lower in it) and with the slab scaled to its own lattice, at 510 eV (570 for vdW-DF2). The free adsorbate is in a box, at Γ with 0.01 eV of smearing. The DFT code's cutoffs are the middle of a smooth edge, and its single points have its search for lower electronic states. Its runs with the adsorbate are spin-polarised, with a free moment.", "slab": "The slab was cut from the bulk crystal, with 3 Si–Co–Si trilayers. The lowest is held at the bulk's places. Its cell has 54 Si and 27 Co, and one adsorbate on one side, which is 0.91 per nm².", "search": "The learned potential PET-MAD with D3 and another learned potential proposed poses from 208 starts and 48 further moves. DFT took a few steps in 13 trials, and went on to relax 4. The search was for the whole molecule, and didn't look for its reactions, whose products may lie much lower. Starts were put in contact, so a barrier may lie between the gas and a structure here.", "known_errors": "This sort of face wasn't checked against measurements. On others r²SCAN+rVV10 mostly bound small adsorbates too strongly, with mean errors of 23% for atoms, radicals and CO on bare metals, 31% for other molecules there and 41% on bare conducting compounds. Against the RPA on its own structures, on Cu, Ru, Mo and TiN, r²SCAN+rVV10 bound molecules more strongly by 0.42 eV on average (44%, in 38 cases), and atoms and radicals by 0.45 eV (12%, in 17). rev-vdW-DF2 did so by 21% and 13%. In 70 random cases, two searches that were at least as thorough as this one differed by over 0.05 eV in five (by up to 1.2 eV, or about 50%), and in a sixth only one of them found a minimum with the molecule whole. So a lower structure is missed in a few per cent or more. In 25 cases, 1.3 to 2 times the area moved the energy by 0.02 eV on average (1%), and 0.19 at most. On ten metallic faces two more held layers moved CO's and O's energies by 0.06 eV on average (2%), and by 0.13 at most.", "doubts": ["Some of these results are doubtful; see the notes after them."], "adsorption_energy_eV": {"r²SCAN+rVV10": -7.1, "rev-vdW-DF2": -5.99, "vdW-DF2": -5.95}, "agreement": "The 3 functionals agree on the sign. They span 1.15 eV, or 16% of r²SCAN+rVV10's value.", "lower_product_from_another_start": {"about": "So in r²SCAN+rVV10 the whole adsorbate is at best metastable. The barrier to this wasn't calculated and may be high, and other products may lie lower.", "spin": "Unlike the main structure, this one was calculated without spin, and wasn't tested for a magnetic state.", "binding": "It is split into O3Ru (bonded to the surface's Co and Si) and O (bonded to the surface's Co and Si). Within the adsorbate 1 Ru–O bond opened. Within the slab 2 Si–Si and 1 Co–Si bonds opened.", "energy_from_the_same_zero_eV": {"r²SCAN+rVV10": -8.26, "rev-vdW-DF2": -7.21, "vdW-DF2": null}, "why_null": {"vdW-DF2": "It didn't keep this form in that functional. It is split into O2Ru (bonded to the surface's Co and Si) and 2 × O (bonded to the surface's Si). Within the adsorbate 2 Ru–O bonds opened. Within the slab 3 Si–Si and 2 Co–Si bonds opened."}}, "in_r²SCAN+rVV10": {"geometry": {"about": "A bond here is a distance within 0.4 Å of the sum of two covalent radii, or 0.3 Å with H.", "binding": "Its Ru is bonded to 1 Co of the surface; 4 of its O are each bonded to 1 Si of the surface. Within the slab 2 Si–Si bonds opened.", "bonds_to_the_surface": {"adsorbate Ru (which had bonds to 4 O) to surface Co": {"ang": [2.41], "bond_index_ICOBI": [0.47]}, "adsorbate O (which had bonds to 1 Ru) to surface Si": {"ang": [1.61, 1.63, 1.63, 1.63], "bond_index_ICOBI": [0.98, 0.88, 0.88, 0.91]}}, "height_of_its_lowest_O_over_the_outermost_Si_ang": 1.42, "its_most_changed_bonds_free_and_adsorbed_ang": {"Ru–O": [[1.682, 2.001], [1.682, 1.982], [1.682, 1.968], [1.682, 1.968]]}, "largest_move_in_the_slab_but_for_H_ang": {"Si": 0.95}, "shortest_distance_to_its_periodic_images_ang": 7.34}, "parts_of_the_energy_eV": {"straining_the_slab": 1.9, "straining_the_adsorbate": 9.06, "joining_the_two_in_those_shapes": -18.06}, "rVV10's_term_within_the_whole_eV": -0.44, "bader_charges_e": {"net_on_the_adsorbate's_atoms": -3.93, "at_its_closest_bonds_before_and_after": {"adsorbate Ru (which had bonds to 4 O)": [2.42, 1.46], "surface Co": [-1.02, -0.89], "adsorbate O (which had bonds to 1 Ru)": [-0.61, -1.37], "surface Si": [0.41, 1.21]}}, "dipole_of_the_free_adsorbate_debye": 0.0, "work_function_clean_and_covered_eV": [5.33, 5.68], "d_band_centre_of_the_clean_site_from_the_fermi_level_eV": {"Co": -1.28}, "moments_muB": {"free_adsorbate": 0.0, "clean_slab": 0.0, "slab_with_the_adsorbate": 2.58, "of_which_on_the_adsorbate_by_hirshfeld": 2.29, "largest_on_an_atom_of_the_slab": {"Co": 0.3}}, "vibrations": {"about": "Harmonic and unscaled. The slab is fixed but for atoms bonded to the adsorbate (unless 6.5 or more times as heavy as their partner), so some modes are partly the slab's. The zero-point change is with all of it fixed. The adsorbed list has only modes with over 12% of their kinetic energy on the adsorbate, so it may lack the Co–Ru stretching against the surface, in which mostly the slab's lighter atom moves. Modes against the surface are rough, and those under 100 cm⁻¹ aren't listed.", "free_per_cm": [987, 986, 986, 966, 363, 363, 363, 336, 336], "adsorbed_per_cm": [903, 870, 865, 838, 522, 507, 485, 410, 304, 303, 284, 281, 264, 256, 249, 228, 223, 221, 215, 168, 168, 157, 138, 126], "change_of_zero_point_energy_on_adsorption_eV": 0.02}, "other_relaxed_structures": [{"binding": "Its Ru is bonded to 1 Co of the surface; 1 of its O is bonded to 1 Si of the surface; 2 of its O are each bonded to 1 Co and 1 Si of the surface.", "closest_bonds": ["adsorbate Ru (which had bonds to 4 O) to surface Co, 2.57 Å", "adsorbate O (which had bonds to 1 Ru) to surface Si, 1.63 Å"], "spin": "Unlike the main structure, this one was calculated without spin, and wasn't tested for a magnetic state.", "energy_from_the_same_zero_eV": -6.2}], "structure": {"about": "In Å, from the slab's nearest atom, with z along the outward normal.", "cell_ang": [[11.259, 0.0, 0.0], [-5.629, 9.75, 0.0], [0.0, 0.0, 25.0]], "adsorbate": ["Ru -0.01 3.07 1.05", "O 0.00 5.05 1.23", "O -0.01 1.08 1.19", "O -1.97 2.93 0.95", "O 1.96 2.93 0.95"], "nearest_atoms_of_the_slab": ["Si 0.00 0.00 0.00", "Si -2.13 2.63 -0.64", "Si 2.12 2.62 -0.64", "Si -0.01 5.66 -0.29", "Co 0.00 3.49 -1.32", "Co -1.87 0.30 -1.33", "Co 1.86 0.30 -1.33", "Si -0.01 1.39 -2.10", "Co -4.10 3.77 -1.49", "Co 4.09 3.77 -1.49", "Si -1.90 4.67 -2.03", "Si 1.89 4.67 -2.03", "Co -1.78 6.79 -1.21", "Co 1.77 6.79 -1.22", "Si 3.66 5.91 -0.47", "Si -3.67 5.91 -0.47", "Si -3.79 1.44 -2.03", "Si 3.78 1.43 -2.04", "Si -2.04 -1.82 -2.08", "Si 2.03 -1.82 -2.08"]}}, "as_the_other_functionals_relaxed_it": {"rev-vdW-DF2": {"lattice_longer_by_percent": 0.8, "bond_from_its_Ru_to_Co_ang": 2.38}, "vdW-DF2": {"lattice_longer_by_percent": 3.1, "binding": "4 of its O are each bonded to 1 Si of the surface; its Ru is bonded to 1 Co of the surface.", "bond_from_its_O_to_Si_ang": 1.62}}, "orbital_levels_from_the_vacuum_eV": {"about": "An empty level within 1.2 eV of the vacuum is left out.", "r²SCAN+rVV10": {"free_adsorbate": {"highest_filled": -9.23, "lowest_empty": -5.73}}}, "notes_on_the_results": {"doubts": ["In vdW-DF2 an atom of the slab far from the adsorbate moved by 0.7 Å, so that value may depend on the size of the cell, and compare two forms of the slab.", "It counts as whole, but has 1 Ru–O bond stretched by over 18%, and so has gone part of the way to a reaction."]}, "runs_below": "They are those on the slab with its adsorbate, and any that ran out of memory. The references' had like inputs, and are left out with their warnings. The first steps were stopped after six on purpose, which the DFT code can call a failure.", "run_times": ["relaxations with a learned potential, and not DFT (86 atoms): 34 s on one shared H100.", "search for poses with the learned potential PET-MAD-S 1.6.0 and D3 (86 atoms): 784 s on 16 vCPUs (Intel Xeon).", "r²SCAN+rVV10 first steps from several poses in the DFT code, 4 runs (86 atoms): 709 to 2,390 s each on 8 vCPUs (AMD EPYC, Intel Xeon).", "r²SCAN+rVV10 relaxation, 3 runs (86 atoms): 265 to 520 s each on 8 vCPUs (AMD EPYC, Intel Xeon).", "r²SCAN+rVV10 forces at displaced structures, for vibrations, in the DFT code (86 atoms): 4,206 s on 8 vCPUs (AMD EPYC).", "r²SCAN+rVV10 single point, 2 runs (86 atoms): 690 to 1,294 s each on 16 vCPUs (AMD EPYC, Intel Xeon).", "run in the DFT code that needed more memory, 2 runs: 766 to 1,257 s each on 8 vCPUs (Intel Xeon).", "r²SCAN+rVV10 relaxation (86 atoms): 1,005 s on 16 vCPUs (AMD EPYC).", "r²SCAN+rVV10 single point, 2 runs (86 atoms): 481 to 826 s each on 8 vCPUs (Intel Xeon).", "rev-vdW-DF2 relaxation, 2 runs (86 atoms): 260 to 394 s each on 8 vCPUs (AMD EPYC).", "rev-vdW-DF2 single point (86 atoms): 202 s on 16 vCPUs (AMD EPYC).", "vdW-DF2 relaxation (86 atoms): 465 s on 16 vCPUs (Intel Xeon).", "vdW-DF2 single point (86 atoms): 266 s on 16 vCPUs (AMD EPYC).", "rev-vdW-DF2 single point (86 atoms): 67 s on 8 vCPUs (AMD EPYC).", "vdW-DF2 relaxation (86 atoms): 731 s on 8 vCPUs (AMD EPYC).", "vdW-DF2 single point (86 atoms): 77 s on 8 vCPUs (AMD EPYC).", "r²SCAN+rVV10 forces at displaced structures, for vibrations, in the DFT code (86 atoms): 4,358 s on 32 vCPUs (AMD EPYC)."]}